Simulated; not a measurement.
{"formula": "MgZn3S4", "space_group": "I-42m", "property": "point defect", "of": {"defect": "S vacancy"}, "method": {"name": "r²SCAN supercell at one k-point, searched from several starting structures in PBEsol, corrected for its size, and set against HSE06's band edges", "program": "VASP 6.6.1, with our DFT code for the band edges and the permittivity, and pydefect 0.10.1 for the correction", "known_error": "Seven anion vacancies' levels were 0.6 eV from measured ones on average; formation energies were 0.5 eV off for Schottky and Frenkel pairs, nearly all in halides, and a like calculation of neutral oxygen vacancies was 0.8 eV off."}, "notes": ["Charges from +2 to −2 were calculated, in a supercell of 48 atoms whose images lie 10.2 Å apart. There, at one mean-value k-point, away from Γ, VASP relaxed 13 defect structures with PBEsol, and then, with r²SCAN, the best at each charge that the defect held. A relaxation stops, often at its first step in the second functional, once it is predicted to gain under 4 meV more in the first or 8 meV in the second, and that gain is counted. One that runs out of steps may have up to 50 meV left. The size correction (after Kumagai and Oba) uses a static permittivity of 7.9 to 8.0 by axis.", "The remaining notes are on the crystal's structure and ground state.", "The gap in r²SCAN is typically 20 to 30% too narrow, by our tests."], "caution": "Some of these results are doubtful; see the notes after them.", "structure": {"cell": {"a": 5.459, "c": 10.907}, "sites": [["Mg", "2a", 0, 0, 0], ["Zn", "2b", 0, 0, 0.5], ["Zn", "4d", 0, 0.5, 0.25], ["S", "8i", 0.2423, 0.2423, 0.3718]], "relaxed_in": "r²SCAN", "starting_structure": "a calculated one from the Alexandria database"}, "values": {"host_band_gap_eV": 3.62, "stable_charges": [2, 0, -1, -2], "transition_levels": [{"charges": "+2/0", "above_valence_band_eV": 1.82, "below_conduction_band_eV": 1.8}, {"charges": "0/-1", "above_valence_band_eV": 3.22, "below_conduction_band_eV": 0.39}, {"charges": "-1/-2", "above_valence_band_eV": 3.52, "below_conduction_band_eV": 0.09}], "formation_energy_with_fermi_level_at_valence_band_top_eV": {"+2": -1.42, "+1": 0.63, "0": 2.23, "-1": 5.45, "-2": 8.97}, "formation_energy_with_fermi_level_in_mid_gap_eV": 2.2, "growth_for_these_energies": {"favours_the_defect": "most", "chemical_potentials_from_elements_at_0_K_eV": {"S": -1.96}, "in_equilibrium_with": ["the phases into which the crystal would decompose, in its place", "elemental Zn", "solid ZnS from the Materials Project"]}, "opposite_growth": {"chemical_potentials_from_elements_at_0_K_eV": {"S": 0.0}, "in_equilibrium_with": ["the phases into which the crystal would decompose, in its place", "elemental S"], "adds_to_formation_energy_eV": 1.96}, "unpaired_electrons": {"+2": 0, "0": 0, "-1": 1, "-2": 0}, "capture_of_a_carrier": {"charge_before": 1, "captures": "electron", "zero_phonon_line_eV": 2.02, "relaxation_energy_eV": 1.11, "mean_phonon_energy_meV": 18, "huang_rhys_factor": 62.4, "classical_barrier_to_nonradiative_capture_eV": 0.19, "emission_peak_if_radiative_eV": 0.92, "emission_width_at_300_K_eV": 0.57}}, "ground_state": {"method": "r²SCAN", "program": "our DFT code", "energy_above_hull_meV_per_atom": 17, "magnetic_order": "none"}, "notes_on_the_results": {"notes": ["Aligned by the mean electrostatic potential, HSE06's valence-band top lies 0.46 eV below r²SCAN's, and its conduction-band bottom 0.16 eV above r²SCAN's, whose gap is 3.00 eV with the supercell's settings. Unless it is said below, a deep level stays put while those edges move, so its depth changes by that edge's shift.", "The level (+2/0) takes more than one electron at once (negative U), and there the charge +1 lies 0.23 eV higher.", "At a charge of +2, its 3 nearest Zn (at first 2.34 Å away) move about 0.6 Å outwards, and its nearest Mg (at first 2.43 Å away) moves about 0.55 Å outwards. At a charge of 0, its 3 nearest Zn (at first 2.34 Å away) move by 0.1 to 0.6 Å inwards, and its nearest Mg (at first 2.43 Å away) moves about 0.3 Å inwards. At a charge of −1, with one unpaired electron and 31% of the atoms' spin on one Zn, its 3 nearest Zn (at first 2.34 Å away) move by 0.3 to 0.5 Å inwards, and its nearest Mg (at first 2.43 Å away) moves about 0.45 Å inwards. At a charge of −2, its 3 nearest Zn (at first 2.34 Å away) move about 0.45 Å inwards, and its nearest Mg (at first 2.43 Å away) moves about 0.4 Å inwards.", "These energies put the crystal 17 meV per atom above its competing phases of other formulas, which is within the functional's error, so it is taken as level with them, which narrows the chemical potentials' range or fixes them.", "At a charge of +1 the defect can capture an electron from the conduction-band bottom, which frees 2.02 eV. The atoms then move, by 7.9 amu^½ Å in mass-weighted distance, and give 1.11 eV to phonons, so the emission peaks at 0.92 eV. Of that relaxation, 0.15 eV is the correction for the cell's size, mostly for the ions' polarisation beyond it. The motion and its forces are only those within the cell. By the forces that set off that motion, the phonons' mean energy is 18 meV, and so the Huang–Rhys factor is 62. That makes the band 0.33 eV wide at half its height in the cold, and 0.57 eV at 300 K. The two states' parabolas cross 0.19 eV up, which is the classical barrier to capture without light. Any error in HSE06's gap passes into these energies. This capture is at the level (+1/0), 1.59 eV above the valence-band top and 2.02 eV below the conduction-band bottom. That isn't among the levels above, since the state at a charge of +1 misses being stable by 0.23 eV where it comes nearest. In that state, with one unpaired electron and 44% of the atoms' spin on three Zn and one Mg, its 3 nearest Zn (at first 2.34 Å away) move about 0.25 Å outwards, and its nearest Mg (at first 2.43 Å away) moves about 0.2 Å inwards. Stiff modes rule the phonons' mean energy, so the Huang–Rhys factor is a lower bound. In our tests in GaN, this method's emission peaks were 0.15 to 0.9 eV too low.", "That near the conduction-band bottom, and at so high a charge, (−1/−2) may not lie in the gap at all, given the error of the correction for the cell's size.", "With the Fermi level less than 0.71 eV above the valence-band top its energy is below zero, so it would form until it had pushed the Fermi level back.", "The level (−1/−2) lies inside r²SCAN's own conduction band, and would leave the gap if it moved with that edge to HSE06's. HSE06 often makes so wide a gap too narrow, by a few tenths of an eV or, in the widest, by over 2 eV, so levels may lie further from one edge or both than is given, and one just inside the true gap may be missed. The edges' error also passes into the formation energies of charged states, and of those with a shallow or localised carrier."]}, "run_times": {"this_property": ["Our DFT code, r²SCAN single point (8 atoms, 75 k-points): 7 s on 4 vCPUs (AMD EPYC).", "Our DFT code, HSE06 single point (8 atoms, 75 k-points): 20 s on 16 vCPUs (AMD EPYC).", "Our DFT code, r²SCAN single point with band energies (8 atoms, 147 k-points, bands at 4 k-points): 10 s on 4 vCPUs (AMD EPYC).", "Our DFT code, r²SCAN DFPT Γ-point phonons, permittivity and Born charges with their ground state (8 atoms, 5×5×5 k-mesh, further k-points of its own for the field's response): 21 s on 16 vCPUs (AMD EPYC).", "pydefect, finite-size charge corrections, 15 runs: 2 to 3 s each on 4 vCPUs, summing to 33 s.", "Its runs, timed or not, include those on the perfect crystal, and any on an element, but not those behind its hull of competing phases."]}}